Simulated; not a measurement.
{"material": "amorphous SiO₂/largely crystalline HfO₂ with an oxide layer of 75% Ti and 25% Yb", "family": "dipole layers between amorphous silica and largely crystalline hafnia", "design": {"dopant": "Ti", "codopant": "Yb", "share": 25}, "added_cations_1e14_per_cm2": {"Ti": 5.44, "Yb": 1.81}, "method": "Learned potentials made this structure. NEP89 quenched the two films, and PET-MAD relaxed them, and then, with every mass set to 25 u, melted the middle of the stack at 5000 K, held it at 3200 K for 4.5 ps, cooled it to 1400 K in 9 ps and then to 100 K, and relaxed it. r²SCAN in VASP at 420 eV (PAW, Γ point, dipole correction) then relaxed it for up to 12 steps, towards 0.12 eV/Å. Atoms tagged 0 stayed where the potentials put them, and those tagged 2 moved as one body. A threshold shift is the vacuum step of a blank, which is the same stack with a layer of HfO₂, less this stack's. The learned potential is poor for open 4f shells, so it melted Lu in place of Yb, and only the DFT relaxation tells the two apart. There Yb is trivalent, with its 4f electrons held in the core, so their levels are left out of the gap. Our DFT code has no PAW file of Eu, Gd or Yb with 4f in the core, so VASP calculated these cells. The undoped ones are our DFT code's.", "check_against_measurements": "This method missed its check: for six elements, differences between mean shifts were 0.32 V off, where 0.25 was allowed and predicting no change gives 0.44. That supports a large change's direction, and not its size. The other quantities are unchecked. Measured with Ti alone, in other stacks: about +0.25 V for 1 nm of its oxide (Maeng et al., Applied Physics Letters 96, 082905, 2010). No measured shift was compared for Yb.", "limits": "There is no silicon channel, gate metal or fixed charge, and the layer was put at the interface by hand. The potentials have no explicit long-range electrostatics. PET-MAD's energies favour large dipoles more than r²SCAN's do, so it probably exaggerates differences between layers. The slab's free faces can set its gap. The melt's height is fixed by an assumed volume for each oxide, which the added thickness mostly repeats.", "note": "This is one small glass. Its step scatters from glass to glass by 0.6 to 1.2 V, depending on the layer, so only the mean of many is a prediction. A state's shares are of its weight inside VASP's PAW spheres, and another division would give other shares.", "zero_of_the_shifts": "The blank only adds HfO₂ to HfO₂, which should shift nothing, yet its vacuum step lies 0.26 ± 0.05 V from that of the stack with no layer, for an unknown cause. So the zero of these shifts is unsure by about that much, and those from the blank were mostly more negative than the measured ones. This layer's mean shift is negative from the blank and positive from the stack with no layer, so the calculation doesn't show which way it moves a threshold.", "threshold_shift_of_all_cells_V": {"mean": -0.087, "standard_error": 0.07, "cells": 126, "mean_from_the_stack_with_no_layer": 0.182}, "r2SCAN": {"vacuum_step_hafnia_less_silica_eV": -0.626, "slab_gap_eV": 2.493, "highest_filled_state_shares": {"O": 0.92, "Si": 0.0, "Hf": 0.08, "Ti": 0.0, "Yb": 0.0}, "lowest_empty_state_shares": {"O": 0.06, "Si": 0.0, "Hf": 0.01, "Ti": 0.92, "Yb": 0.0}, "threshold_shift_V": -0.713, "largest_force_left_eV_per_angstrom": 0.322, "dopants": {"Ti": {"effective_coordination_number": 3.96, "oxygen_bond_angstrom": 1.863, "share_of_its_oxygens_on_Si": 0.24, "share_of_its_oxygens_on_Hf": 0.48}, "Yb": {"effective_coordination_number": 4.75, "oxygen_bond_angstrom": 2.171, "share_of_its_oxygens_on_Si": 0.44, "share_of_its_oxygens_on_Hf": 0.11}}, "Si_O_Si_bridges": 42, "oxygens_on_one_Si": 12, "O_O_bonds": 0}, "structure_from_the_learned_potentials": {"cell_angstrom": [10.5, 10.5, 29.0], "elements": "O Si O O O O Si O O O Si O O O Si O O Si O Si O Si O O O Si O Si Si O Si Si O O O O Si O O O O O Si O O O O O Si Si Si Si O O O O O O O O Si O O Si Si Si O O Si O Si O Hf O O O Hf Hf Hf O O O Hf Hf O O O Hf Hf O O Hf O O O O Hf O O Hf Hf Hf O O O O O O Hf O Hf O O O O O Hf O Hf Hf O Hf O Hf O O O O O O Hf O Hf O O O O O Hf Hf O O O O O O O O O O Ti Ti Yb Yb O O O Ti Ti O O O O O O Ti Ti", "tags": "10101111011001011011101010001011110111000010000100101010010000010110110022222221112212211212111112211222112221112121212121212121221122121211121111111111111111111111111", "positions_angstrom": [[2.974, 3.887, 15.15], [9.276, 6.598, 8.758], [1.665, 10.081, 10.768], [2.996, 5.014, 5.041], [7.946, 1.827, 11.258], [4.107, 9.413, 11.368], [8.354, 6.292, 11.796], [10.082, 0.284, 12.343], [1.563, 6.036, 6.772], [8.659, 6.273, 10.196], [0.202, 0.504, 10.91], [9.256, 2.443, 7.325], [2.486, 1.594, 8.765], [9.438, 0.186, 9.874], [8.118, 1.306, 7.214], [5.823, 8.563, 13.051], [1.492, 4.284, 12.269], [5.619, 5.34, 8.312], [3.814, 1.354, 10.818], [3.239, 10.425, 10.303], [4.391, 6.228, 16.182], [3.418, 9.474, 7.295], [2.665, 3.999, 10.113], [8.483, 7.932, 8.239], [3.764, 2.436, 13.234], [4.455, 5.193, 5.744], [5.246, 6.572, 5.381], [1.819, 4.564, 6.108], [4.709, 1.973, 12.044], [4.248, 5.209, 7.402], [3.526, 2.382, 14.849], [1.67, 2.819, 9.582], [2.099, 6.596, 11.237], [9.417, 5.203, 12.384], [0.328, 7.123, 8.704], [6.826, 5.636, 11.982], [5.703, 9.733, 11.952], [1.09, 5.742, 16.701], [0.644, 3.569, 8.612], [4.739, 2.2, 7.458], [10.146, 8.079, 6.33], [4.772, 8.794, 6.719], [0.05, 4.695, 15.951], [6.522, 4.073, 7.793], [7.016, 1.912, 6.18], [3.622, 9.763, 8.898], [6.17, 6.789, 7.84], [6.82, 9.986, 10.733], [5.922, 2.996, 6.702], [5.887, 7.631, 6.466], [7.851, 0.674, 10.107], [8.675, 8.676, 6.814], [3.419, 7.168, 14.015], [8.685, 10.321, 6.863], [0.799, 1.999, 10.666], [0.257, 4.085, 6.005], [2.465, 3.141, 6.629], [6.848, 6.35, 15.015], [2.119, 8.528, 7.148], [7.323, 1.287, 8.629], [10.026, 3.853, 7.459], [3.101, 0.407, 6.562], [5.366, 3.873, 5.442], [5.546, 4.824, 11.4], [0.922, 7.451, 7.211], [0.085, 4.327, 13.022], [5.611, 3.198, 11.488], [9.201, 5.213, 7.859], [2.584, 5.075, 11.367], [5.397, 5.302, 9.869], [3.167, 1.871, 7.31], [7.318, 8.254, 5.976], [9.721, 2.386, 22.43], [8.366, 9.39, 23.89], [3.115, 5.886, 23.9], [8.365, 5.886, 23.892], [9.734, 5.885, 22.423], [7.064, 4.134, 23.529], [9.733, 9.387, 22.421], [9.422, 5.742, 20.359], [4.618, 0.652, 18.162], [7.858, 2.588, 16.262], [1.819, 7.636, 23.53], [7.07, 7.637, 23.521], [4.333, 3.928, 18.186], [8.307, 0.65, 21.94], [5.916, 2.388, 23.958], [0.134, 2.623, 18.458], [10.452, 5.919, 18.74], [3.057, 4.128, 21.949], [0.254, 3.208, 16.489], [1.811, 0.638, 23.537], [1.228, 7.384, 19.206], [4.334, 9.422, 20.348], [9.026, 5.352, 15.936], [6.954, 9.771, 19.296], [5.685, 9.358, 17.865], [0.663, 2.386, 23.959], [5.586, 4.134, 22.145], [5.886, 2.335, 17.383], [3.095, 3.914, 19.742], [4.481, 5.886, 22.427], [0.338, 4.134, 22.147], [5.926, 5.891, 23.95], [9.563, 7.543, 17.765], [7.107, 2.344, 19.158], [3.07, 7.638, 21.945], [5.585, 0.64, 22.145], [4.469, 2.388, 22.436], [6.856, 0.374, 16.897], [3.353, 0.66, 19.754], [3.844, 5.867, 20.001], [5.927, 9.385, 23.951], [10.12, 0.33, 15.361], [5.596, 7.638, 22.133], [9.673, 9.641, 20.192], [7.064, 0.639, 23.528], [9.545, 2.396, 20.243], [4.481, 9.388, 22.429], [0.254, 9.162, 18.541], [3.107, 2.389, 23.918], [3.078, 7.88, 19.854], [8.308, 4.127, 21.941], [8.01, 4.115, 19.88], [0.674, 5.89, 23.954], [1.091, 9.008, 13.897], [3.115, 9.389, 23.901], [4.252, 2.379, 20.387], [0.337, 0.641, 22.146], [3.056, 0.65, 21.95], [2.723, 5.764, 15.364], [1.368, 9.434, 16.868], [1.812, 4.133, 23.536], [8.358, 2.388, 23.909], [8.4, 8.738, 15.575], [0.348, 7.637, 22.137], [5.604, 0.732, 12.592], [8.321, 7.638, 21.936], [8.273, 0.598, 19.781], [5.257, 5.848, 18.14], [1.248, 4.399, 19.124], [0.673, 9.384, 23.952], [5.239, 8.841, 15.794], [4.347, 7.792, 18.324], [6.745, 7.423, 17.549], [0.583, 5.024, 14.432], [7.307, 3.505, 13.849], [9.948, 2.886, 13.344], [9.27, 4.233, 18.32], [6.586, 5.352, 19.498], [8.389, 0.893, 16.077], [5.288, 7.553, 14.692], [2.458, 8.228, 12.426], [9.3, 9.332, 13.655], [1.953, 9.694, 19.512], [6.332, 4.424, 16.853], [2.481, 1.17, 15.116], [7.366, 4.516, 15.379], [8.294, 2.145, 13.047], [7.993, 0.738, 14.161], [9.567, 0.746, 18.033], [1.959, 2.017, 19.096], [8.631, 7.696, 12.495], [4.879, 2.186, 15.688], [4.088, 5.172, 12.052], [8.163, 7.272, 16.449], [1.296, 10.271, 15.304]]}, "structure_after_r2SCAN": {"cell_angstrom": [10.5, 10.5, 29.0], "elements": "O Si O O O O Si O O O Si O O O Si O O Si O Si O Si O O O Si O Si Si O Si Si O O O O Si O O O O O Si O O O O O Si Si Si Si O O O O O O O O Si O O Si Si Si O O Si O Si O Hf O O O Hf Hf Hf O O O Hf Hf O O O Hf Hf O O Hf O O O O Hf O O Hf Hf Hf O O O O O O Hf O Hf O O O O O Hf O Hf Hf O Hf O Hf O O O O O O Hf O Hf O O O O O Hf Hf O O O O O O O O O O Ti Ti Yb Yb O O O Ti Ti O O O O O O Ti Ti", "tags": "10101111011001011011101010001011110111000010000100101010010000010110110022222221112212211212111112211222112221112121212121212121221122121211121111111111111111111111111", "positions_angstrom": [[3.03, 3.796, 15.156], [9.276, 6.598, 8.758], [1.668, 10.07, 10.757], [2.996, 5.014, 5.041], [7.967, 1.764, 11.247], [4.124, 9.37, 11.35], [8.403, 6.216, 11.797], [10.06, 0.242, 12.316], [1.563, 6.036, 6.772], [8.67, 6.263, 10.193], [0.207, 0.474, 10.892], [9.256, 2.443, 7.325], [2.486, 1.594, 8.765], [9.456, 0.153, 9.834], [8.118, 1.306, 7.214], [5.82, 8.471, 13.008], [1.559, 4.181, 12.262], [5.619, 5.34, 8.312], [3.831, 1.316, 10.822], [3.244, 10.396, 10.314], [4.465, 6.111, 16.17], [3.418, 9.474, 7.295], [2.689, 3.968, 10.091], [8.483, 7.932, 8.239], [3.864, 2.387, 13.234], [4.455, 5.193, 5.744], [5.246, 6.572, 5.381], [1.819, 4.564, 6.108], [4.773, 1.914, 12.023], [4.248, 5.209, 7.402], [3.612, 2.306, 14.842], [1.666, 2.806, 9.58], [2.154, 6.527, 11.271], [9.5, 5.13, 12.327], [0.328, 7.123, 8.704], [6.887, 5.542, 11.974], [5.733, 9.657, 11.922], [1.139, 5.617, 16.684], [0.644, 3.569, 8.612], [4.739, 2.2, 7.458], [10.146, 8.079, 6.33], [4.772, 8.794, 6.719], [0.108, 4.572, 15.912], [6.522, 4.073, 7.793], [7.016, 1.912, 6.18], [3.622, 9.763, 8.898], [6.17, 6.789, 7.84], [6.84, 9.922, 10.689], [5.922, 2.996, 6.702], [5.887, 7.631, 6.466], [7.867, 0.629, 10.088], [8.675, 8.676, 6.814], [3.455, 7.053, 14.032], [8.685, 10.321, 6.863], [0.783, 1.98, 10.651], [0.257, 4.085, 6.005], [2.465, 3.141, 6.629], [6.898, 6.244, 14.985], [2.119, 8.528, 7.148], [7.323, 1.287, 8.629], [10.026, 3.853, 7.459], [3.101, 0.407, 6.562], [5.366, 3.873, 5.442], [5.596, 4.758, 11.38], [0.922, 7.451, 7.211], [0.145, 4.246, 13.002], [5.653, 3.134, 11.422], [9.201, 5.213, 7.859], [2.64, 5.002, 11.376], [5.41, 5.305, 9.87], [3.167, 1.871, 7.31], [7.318, 8.254, 5.976], [9.83, 2.281, 22.359], [8.475, 9.285, 23.819], [3.225, 5.78, 23.829], [8.475, 5.78, 23.821], [9.843, 5.78, 22.352], [7.174, 4.028, 23.458], [9.843, 9.282, 22.35], [9.541, 5.619, 20.305], [4.727, 0.556, 18.138], [7.918, 2.501, 16.214], [1.928, 7.53, 23.459], [7.18, 7.531, 23.45], [4.45, 3.804, 18.159], [8.417, 0.545, 21.869], [6.025, 2.283, 23.887], [0.252, 2.52, 18.402], [10.572, 5.795, 18.696], [3.167, 4.023, 21.878], [0.334, 3.079, 16.432], [1.92, 0.533, 23.466], [1.351, 7.255, 19.15], [4.45, 9.323, 20.276], [9.082, 5.224, 15.878], [7.085, 9.68, 19.247], [5.784, 9.266, 17.864], [0.773, 2.281, 23.888], [5.696, 4.028, 22.074], [5.963, 2.236, 17.374], [3.2, 3.796, 19.695], [4.591, 5.781, 22.356], [0.447, 4.028, 22.076], [6.035, 5.786, 23.879], [9.67, 7.407, 17.738], [7.224, 2.246, 19.109], [3.179, 7.533, 21.875], [5.695, 0.535, 22.074], [4.578, 2.282, 22.366], [6.936, 0.276, 16.876], [3.439, 0.552, 19.707], [3.961, 5.747, 19.935], [6.036, 9.279, 23.88], [10.208, 0.256, 15.314], [5.706, 7.532, 22.062], [9.796, 9.558, 20.122], [7.174, 0.534, 23.458], [9.669, 2.3, 20.18], [4.59, 9.282, 22.358], [0.373, 9.001, 18.52], [3.216, 2.284, 23.847], [3.196, 7.775, 19.801], [8.418, 4.022, 21.87], [8.144, 4.008, 19.823], [0.784, 5.784, 23.883], [1.14, 8.932, 13.847], [3.224, 9.284, 23.83], [4.346, 2.263, 20.331], [0.447, 0.535, 22.075], [3.166, 0.544, 21.88], [2.786, 5.666, 15.382], [1.427, 9.336, 16.829], [1.922, 4.028, 23.465], [8.467, 2.283, 23.838], [8.504, 8.63, 15.567], [0.457, 7.532, 22.066], [5.652, 0.657, 12.561], [8.43, 7.533, 21.865], [8.393, 0.51, 19.722], [5.359, 5.74, 18.119], [1.36, 4.274, 19.067], [0.783, 9.278, 23.882], [5.317, 8.741, 15.794], [4.464, 7.684, 18.286], [6.845, 7.321, 17.526], [0.647, 4.954, 14.405], [7.335, 3.37, 13.798], [10.004, 2.817, 13.353], [9.388, 4.132, 18.254], [6.716, 5.225, 19.424], [8.48, 0.803, 16.081], [5.345, 7.437, 14.69], [2.558, 8.153, 12.459], [9.369, 9.257, 13.656], [2.072, 9.556, 19.458], [6.412, 4.326, 16.829], [2.583, 1.075, 15.09], [7.409, 4.396, 15.326], [8.366, 2.014, 13.041], [8.052, 0.606, 14.158], [9.639, 0.687, 17.972], [2.07, 1.902, 19.024], [8.673, 7.608, 12.526], [4.962, 2.115, 15.686], [4.144, 5.09, 12.058], [8.258, 7.144, 16.43], [1.381, 10.184, 15.261]]}, "run_times": ["melt and quench of 2 cells with the learned potential PET-MAD, 64 runs (167 atoms): 2,597 to 5,814 s each on 4 vCPUs (AMD EPYC, Intel Xeon).", "r²SCAN relaxation in VASP, 128 runs (167 atoms): 1,083 to 16,173 s each on 16 vCPUs (AMD EPYC, Intel Xeon).", "HSE06 single point in VASP, 4 runs (167 atoms): 1,856 to 2,210 s each on 16 vCPUs (AMD EPYC, Intel Xeon)."]}